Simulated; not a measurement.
{"formula": "Na3Mn2ZrSe6", "space_group": "C2/m", "property": "Bader charges", "method": {"name": "r²SCAN, with Bader's analysis of the density", "program": "our DFT code", "known_error": "In our tests on over 100 crystals, our DFT code's and VASP's mean charges of an element differed by 0.01 e in the median, and by about 0.3 e at most, in perchlorates, where our DFT code's match a calculation with all the electrons."}, "notes": ["A Bader charge is not an oxidation state: in a salt it's usually smaller, and in an alloy it also counts how the atoms share the space.", "Our own script averages the atoms' charges, and gives any maximum of the density on a bond between two like atoms of a non-metal or metalloid to those atoms.", "Electrons between the atoms, as in an electride, count as an atom's unless the density has a maximum there.", "The remaining notes are on the crystal's structure and ground state.", "Without a U, r²SCAN can turn an insulating sulfide or selenide with moments into a metal, as r²SCAN did GaV₄S₈ in our tests, though most such metals had no gap in HSE06 either.", "r²SCAN can give a metal moments that are too large, or that the real one lacks, and can choose the wrong order."], "structure": {"cell": {"a": 6.813, "b": 11.479, "c": 7.284, "beta": 108.71}, "sites": [["Na", "2a", 0, 0, 0], ["Na", "4g", 0, 0.3349, 0], ["Mn", "4h", 0, 0.1687, 0.5], ["Zr", "2d", 0, 0.5, 0.5], ["Se", "4i", 0.2303, 0, 0.7096], ["Se", "8j", 0.2332, 0.3312, 0.7193]], "relaxed_in": "r²SCAN", "starting_structure": "a calculated one from the Alexandria database"}, "values": {"mean_charges_e": {"Na": 0.85, "Mn": 1.22, "Zr": 2.1, "Se": -1.18}, "mean_basin_volumes_Å3": {"Na": 9.5, "Mn": 12.1, "Zr": 13.4, "Se": 34.0}}, "ground_state": {"method": "r²SCAN", "program": "our DFT code", "energy_above_hull_meV_per_atom": 19, "magnetic_order": "ferromagnetic"}, "notes_on_the_results": {"notes": ["The remaining notes are on the crystal's structure and ground state.", "The ground state's Fermi level lies about 0.4 eV below a gap of about 0.7 eV, with 1 hole between them for every 12 atoms."]}, "run_times": {"this_property": ["Our DFT code, r²SCAN single point with Bader charges (12 atoms, 384 k-points, spin-polarised): 94 s on 16 vCPUs (Intel Xeon)."]}}